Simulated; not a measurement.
{"formula": "Ba5Zn2Sn", "space_group": "I4/mcm", "property": "Mössbauer parameters", "of": {"nucleus": "119Sn"}, "method": {"name": "r²SCAN", "program": "dft", "known_error": "In our tests its isomer shifts missed 27 measured ones by 0.12 mm/s on average, and its splittings were typically a quarter off, and too large for tin(II)."}, "notes": ["The parameters are for atoms at rest. Velocities are for the γ ray of 23.87 keV. The splitting has the sign of eQVzz, for the excited level's tabulated quadrupole moment Q of −132 mb (Stone, IAEA, INDC(NDS)-0833, 2021).", "The hyperfine field rests on the calculated magnetic order, leaves out its orbital and dipolar parts, and isn't given as a value. At Sb in Pd₂MnSb it was 15% too large (Phys. Rev. C 13, OSTI 7362589).", "The isomer shift is against CaSnO₃ or SnO₂, from the density at the nucleus by a straight line that is fitted to the measured shifts of 27 sites. How well it ranks similar crystals hasn't been tested.", "Spin–orbit coupling is left out, which can move the gradients at and beside Sn. In our tests it moved some heavy elements' by next to nothing, and Bi's in Bi₂Se₃ by over half.", "The gradients are those of the magnetic state, whose order, uneven filling of the orbitals or slight distortion can give a site a gradient or an asymmetry that the structure's symmetry forbids.", "The remaining notes are on the crystal's structure and ground state.", "r²SCAN can give a metal moments that are too large, or that the real one lacks, and can choose the wrong order."], "caution": "The crystal's structure or ground state is in some doubt; see the notes after the results.", "structure": {"cell": {"a": 8.854, "c": 17.006}, "sites": [["Ba", "4c", 0, 0, 0], ["Ba", "16l", 0.1804, 0.6804, 0.146], ["Zn", "8h", 0.3986, 0.8986, 0], ["Sn", "4a", 0, 0, 0.25]], "relaxed_in": "r²SCAN", "starting_structure": "a calculated one from the Alexandria database"}, "values": {"sites": {"Sn": {"isomer_shift_mm_per_s": 1.9, "quadrupole_splitting_mm_per_s": -0.43, "Vzz_1e21_V_per_m2": 5.15, "asymmetry": 0.04, "Vzz_axis": "along c", "contact_hyperfine_field_T": null}}}, "ground_state": {"method": "r²SCAN", "program": "dft", "energy_above_hull_meV_per_atom": 35, "magnetic_order": "ferromagnetic"}, "notes_on_the_results": {"notes": ["At Sn, a coarser mesh of k-points changes the quadrupole splitting by 0.03 mm/s.", "At Sn the calculation gives a contact hyperfine field of +2.5 T, counted as positive along the crystal's net spin moment.", "The remaining notes are on the crystal's structure and ground state.", "A distortion to a lower symmetry strains the crystal by up to 0.3% and shifts atoms by up to 0.03 Å, which is averaged out in the structure that is given."]}, "run_times": {"this_property": ["r²SCAN single point with electric field gradients, 2 runs (16 atoms, spin-polarised): 3.9 min (128 k-points) and 8.3 min (300 k-points) on 16 vCPUs (AMD EPYC).", "r²SCAN single point (16 atoms, 128 k-points, spin-polarised): 4.3 min on 16 vCPUs (AMD EPYC).", "Together these used 4.4 vCPU-hours."]}}